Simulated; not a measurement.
{"formula": "TiNbRu2", "space_group": "P4/mmm", "property": "optical response and colour of a metal", "method": {"name": "r²SCAN", "program": "dft", "known_error": "In our tests on 21 metals, its reflectance near 633 nm missed the measured one by 4 percentage points in the median, but by 19 to 28 in copper, TiN and AuAl₂, and in an earlier test by 38 in VN."}, "notes": ["The spectrum is that of independent particles, without local fields or spin–orbit coupling. The free electrons' damping isn't calculated, but taken as 0.1 eV. The transitions between bands are smeared by 0.1 eV, and their lifetimes, which would smooth peaks and dips, are left out.", "A reflectance is a flat surface's at normal incidence, and the colour is that of its mirror reflection in daylight. They and ε are means over polarisations. The film is free-standing and has that mean ε, and the sunlight is AM1.5G. The sphere is far smaller than the wavelength, and a value for a range is a mean over photon energy.", "The lowest plasmon is taken as the first energy at which ε₁ rises through zero with an ε₂ under 2, or under 5 if that zero is sharp. The strongest peak of energy loss can lie far higher. Over 8 eV ε₁ often grazes zero, so the plasmon can be many eV wide, and another zero could have counted. Its energy hasn't been tested against measurement."], "structure": {"cell": {"a": 3.083, "c": 6.329}, "sites": [["Ti", "1a", 0, 0, 0], ["Nb", "1b", 0, 0, 0.5], ["Ru", "2h", 0.5, 0.5, 0.2368]], "relaxed_in": "r²SCAN", "starting_structure": "a calculated one from the Alexandria database"}, "values": {"unscreened_plasma_energy_of_free_electrons_eV": 4.64, "least_unscreened_plasma_energy_over_polarisations_eV": 3.91, "polarisation_of_plasmon_and_onset": "across c", "lowest_plasmon_eV": 10.65, "interband_onset_eV": null, "reflectance_percent": {"450 nm": 62, "550 nm": 58, "633 nm": 56, "650 nm": 56}, "permittivity_at_633_nm": {"ε1": 16, "ε2": 31}, "interband_ε2": {"0.5 eV": 54, "0.75 eV": 64, "1 eV": 42, "1.25 eV": 25, "1.5 eV": 24, "2 eV": 31, "3 eV": 30, "5 eV": 17}, "colour_CIELAB": {"L*": 81, "a*": 0, "b*": -3, "C*": 3}, "sunlight_absorbed_by_an_opaque_piece_percent": 40, "daylight_through_a_10_nm_film_percent": 12, "width_of_hyperbolic_range_eV": 0.0, "absorption_of_a_small_sphere_in_water_um2_per_um3": {"400 to 700 nm": 7.0, "700 to 1350 nm": 4.1}, "mean_interband_ε2_from_800_to_2500_nm": 42}, "ground_state": {"method": "r²SCAN", "program": "dft", "energy_above_hull_meV_per_atom": 29, "magnetic_order": "none"}, "notes_on_the_results": {"notes": ["The free electrons' plasma energy is 4.64 eV (5.0 across c and 3.9 along c). The plasmon is given for light polarised across c, where the crystal conducts best. That polarisation's ε₁ first rises through zero at 1.27 eV, but with an ε₂ of 24 that is too damped to count as a plasmon. The lowest zero that is sharp, or has little loss, is the plasmon at 10.65 eV.", "Up to 8 eV, the mean ε₂ of the transitions between bands has a local peak of 38 at 2.6 eV. For light polarised across c, the ε₂ of the transitions between bands is already over 1 at 0.3 eV, the lowest energy that is looked at, so no onset is given. A clear window, in which it stays under 1 just above the plasmon, is looked for only where the plasmon lies under 5 eV.", "Between 0.5 and 5 eV, a small sphere of it in water absorbs with its most prominent peak at 1.31 eV, where its cross-section for each volume is 5.3 μm² per μm³ and ε is 2.7 + 24i for the polarisation that absorbs most. By 5 eV that cross-section has risen further, to 27. The sphere's plasmon needs ε₁ near −3.5 and a small ε₂.", "From 0.52 eV to 0.90 eV, ε₁ is negative for one polarisation and positive for another, and that is the widest of several such stretches. But to count as hyperbolic it has to be larger in size than ε₂ in both, and no such range is 0.05 eV wide. Within that stretch it comes nearest at 0.58 eV, where ε is −20 + 71i across c and 16 + 56i along c."]}, "run_times": {"this_property": ["r²SCAN single point with independent-particle optics (4 atoms, 968 k-points, 484-point k-mesh for the optics, 70 bands, k·p interpolation between the k-points): 24 s on 4 vCPUs (AMD EPYC)."]}}